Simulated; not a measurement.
{"formula": "AgVO3", "space_group": "Cmcm", "property": "relaxed structure and formation energy", "method": {"name": "r²SCAN", "program": "dft", "known_error": "On oxides and halides in our tests, it missed measured formation enthalpies by 0.07 eV per atom and volumes by 1% on average. Its competing phases and elements may have used any of our builds. Put on one zero, their energies agreed within 0.13 meV per atom in nine of ten, but about one magnetic run in fifty ended in another state."}, "notes": ["A learned potential took the relaxation's first steps, and DFT finished it. No distortion of lower symmetry was looked for, except any that an order of spins or orbitals brings, so the crystal may be unstable against one.", "The hull is built from a list of measured and predicted phases of these elements, in the same method. Most of those were relaxed by a learned potential and then loosely by DFT, which in a few left the potential's cell as it was.", "In our tests the cohesive energies of 22 transition metals missed by 0.4 eV per atom on average, and a compound carries its elements' errors in proportion.", "A label such as O1 counts that element's sites, in the structure's order.", "The formation energy is relative to fcc Ag, bcc V and O₂ molecules.", "r²SCAN puts Cu's and Ag's filled d levels too high, so such a compound's gap is typically 0.8 to 1.5 eV too narrow, and can close."], "values": {"formation_energy_eV_per_atom": -1.793, "energy_above_hull_meV_per_atom": 61, "cohesive_energy_eV_per_atom": 5.01, "band_gap_eV": 1.16, "gap_is_direct": true, "least_direct_gap_eV": 1.16, "density_g_per_cm3": 4.14, "volume_Å3_per_atom": 16.6, "magnetic_order": "none", "dimensions_of_bonding": 3, "is_polar": false, "nearest_neighbours_Å": {"V–O": 1.62, "Ag–O": 2.18}, "neighbours": {"Ag": "5 O (1 at 2.18 and 4 at 2.44 Å)", "V": "5 O (1 at 1.62 and 4 at 1.86 Å) [VO₅ square pyramid]", "O1": "1 V at 1.62 Å and 1 Ag at 2.18 Å (V–O–Ag 180°)", "O2": "2 V at 1.86 Å (99° apart) and 2 Ag at 2.44 Å"}, "shortest_distances_of_other_pairs_Å": {"V–V": 2.84, "Ag–V": 3.4, "Ag–Ag": 3.63}, "lowest_mixture_of_other_formulas": [{"formula": "AgV3O8", "space_group": "P2_1/m", "share_of_atoms": 0.6, "formation_energy_eV_per_atom": -2.23, "structure_is_from": "the Materials Project"}, {"formula": "Ag3VO4", "space_group": "C2/c", "share_of_atoms": 0.4, "formation_energy_eV_per_atom": -1.264, "structure_is_from": "the Materials Project"}], "energy_above_that_mixture_meV_per_atom": 51}, "measured": ["Measured on AgVO3 (orthorhombic): density 5200 kg/m³.", "Measured on AgVO3 (orthorhombic): density 5.2 g/cm³.", "Measured on VAgO3 (C2/c): volume 14.08 Å³/atom (diffraction)."], "structure": {"cell": {"a": 5.675, "b": 11.336, "c": 5.159}, "sites": [["Ag", "4c", 0, 0.1128, 0.25], ["V", "4c", 0, 0.4477, 0.25], ["O", "4c", 0, 0.3049, 0.25], ["O", "8e", 0.2879, 0, 0]], "relaxed_in": "r²SCAN", "before_relaxation": {"source": "a calculated one from the Open Quantum Materials Database", "space_group": "Cmc2_1", "cell": {"a": 5.548, "b": 11.239, "c": 5.21}, "sites": [["Ag", "4a", 0, 0.1146, 0], ["V", "4a", 0, 0.448, 0.0163], ["O", "4a", 0, 0.302, 0.0272], ["O", "8b", 0.2197, 0.4969, 0.7643]]}}, "notes_on_the_results": {"notes": ["The crystal's relaxation began in space group Cmc2_1 with 10 atoms in the primitive cell, and ended within 0.03 Å of the higher symmetry of space group Cmcm.", "Through its 5 O, Ag shares edges with 2 Ag and 2 V, and corners with 5 V. Through its 5 O, V shares edges with 2 Ag and 2 V, and corners with 5 Ag.", "The crystal lies 61 meV per atom above another structure of this formula, one from the Materials Project in space group Cm. That structure has a formation energy of −1.854 eV per atom and 12.5 Å³ per atom, and is listed with 20 atoms in its primitive cell. On its own mesh of k-points, that structure's gap is 1.8 eV in r²SCAN. The Materials Project or the COD lists a sample in that space group.", "No lower state came from starting with parallel or opposed spins.", "The band gap is direct, at Γ."]}, "run_times": {"relaxation_and_ground_state": ["The learned potential PET-OMat, first guess at the structure, which DFT may not use (10 atoms): 9 s on 4 vCPUs (AMD EPYC).", "r²SCAN single point, 3 runs (10 atoms): from 8 s (36 k-points, light settings) to 18 s (48 k-points, spin-polarised) on 4 vCPUs (Intel Xeon), summing to 38 s.", "r²SCAN relaxation (10 atoms, 48 k-points, 8 steps): 27 s on 4 vCPUs (Intel Xeon).", "r²SCAN relaxation (10 atoms, 240 k-points, 2 steps): 6 s on 16 vCPUs (Intel Xeon).", "r²SCAN single point with band energies, 2 runs (10 atoms, 48 k-points): 13 s (bands at 16 k-points) and 25 s (bands at 84 k-points) on 4 vCPUs.", "Together these used 9.1 vCPU-minutes."]}}